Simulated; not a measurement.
{"formula": "LaAg3Zn", "space_group": "I4mm", "property": "orbital make-up of the electronic states", "method": {"name": "r²SCAN, with Löwdin's projections of the states", "program": "our DFT code", "known_error": "In our tests on 61 crystals, our DFT code and VASP agreed within 0.05 eV on a centre and 1 point on a share nine times in ten, but another choice of orbitals often changes a share by 10 to 60% of itself, and typically moves a centre by 0.1 eV, or by 0.3 for an early metal's d and 0.7 for a metal's p."}, "notes": ["Our DFT code projects the states on free atoms' orbitals, made orthogonal by Löwdin's method, and our own script averages over energy, so counts and shares are approximate.", "A shell's centre is the mean energy of the middle 80% of its filled states, over all its element's atoms, and its marks are the means around their 10% and 90% points. Its count includes its share of the bonds, so a formally empty shell has one too.", "In our tests against measurement (in arXiv:1505.05245 and arXiv:2007.11150), r²SCAN put the d states of Zn and Cd 1.6 to 3.2 eV too high.", "Energies are from the Fermi level, and states are counted down to −12 eV, or −17 for La 5d and Zn 3d. A shell may have gaps between its marks, so its centre is a mean and needn't be a level. Weight in a distant band can pull a mark far out, and the centre too.", "Densities of states are of both spins, and are converged to about 5%, except beside narrow peaks and in dips. Those at the Fermi level are averaged over about 0.1 eV, so beside a steep edge they take in its tail.", "The d shell of La is wide enough to take in part of the neighbours' states, so its weight in the filled states and at the Fermi level can be too high.", "The f shell of La is empty in the free atom, so its count is mixed in from other states, and its weight in the filled states and at the Fermi level depends much on the projection."], "caution": "Some of these results are doubtful; see the notes after them.", "structure": {"cell": {"a": 4.258, "c": 11.888}, "sites": [["La", "2a", 0, 0, 0], ["Ag", "2a", 0, 0, 0.3917], ["Ag", "4b", 0, 0.5, 0.2387], ["Zn", "2a", 0, 0, 0.6099]], "relaxed_in": "r²SCAN", "starting_structure": "a calculated one from the Alexandria database"}, "values": {"filled_shells": {"La 5d": {"electrons_per_atom": 2.4, "centre_eV": -2.08, "lower_mark_eV": -5.7, "upper_mark_eV": -0.2}, "La 4f": {"electrons_per_atom": 0.2, "centre_eV": -1.7, "lower_mark_eV": -5.5, "upper_mark_eV": -0.1}, "Ag 4d": {"electrons_per_atom": 9.8, "centre_eV": -5.01, "lower_mark_eV": -6.0, "upper_mark_eV": -4.0}, "Zn 3d": {"electrons_per_atom": 10.0, "centre_eV": -7.55, "lower_mark_eV": -7.6, "upper_mark_eV": -7.0}}, "states_at_the_fermi_level_per_eV_per_atom": 0.54, "mean_states_per_eV_per_atom_in_ranges_from_the_fermi_level": {"−1.5 to 0 eV": 0.4, "−0.3 to 0 eV": 0.46, "0 to 0.3 eV": 0.65, "0 to 1.5 eV": 0.71}, "shares_at_the_fermi_level_percent": {"La 5d": 44, "La 4f": 5, "Ag 4d": 5, "the rest": 46}, "states_at_the_fermi_level_per_eV_per_atom_of_its_element": {"La 5d": 1.18, "La 4f": 0.14, "Ag 4d": 0.043, "Zn 3d": 0.01}}, "ground_state": {"method": "r²SCAN", "program": "our DFT code", "energy_above_hull_meV_per_atom": 59, "magnetic_order": "none"}, "notes_on_the_results": {"notes": ["Within 1.5 eV of the Fermi level the density of states, per eV and atom and averaged over about 0.1 eV, is highest (1.08) at the upper end of that range. Within 1.5 eV of the Fermi level it is lowest (0.27) at −1.15 eV.", "The rest of the states lies in shells that aren't named, such as most elements' outer s, or in no orbital, as between the atoms. At the Fermi level it is so large that the named shells are a poor description. Most metals' empty p shells aren't projected on, so their neighbours' counts and shares take in part of that weight.", "The remaining notes are on the crystal's structure and ground state.", "The crystal's relaxation began in space group Imm2 with 5 atoms in the primitive cell, and ended within 0.03 Å of the higher symmetry of space group I4mm."]}, "run_times": {"this_property": ["Our DFT code, r²SCAN single point with density of states (5 atoms, 9×9×9 k-mesh, 16×16×16 k-mesh for the density of states): 64 s on 4 vCPUs (AMD EPYC)."]}}